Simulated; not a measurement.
{"step": "PtO(CH2CHCH2)* → PtO* + CH2CHCH2*", "face": "Pt(111)", "about": "Part of a network of reactions for the thermal atomic layer deposition of Pt on itself. The slab was cut from the crystal at rev-vdW-DF2's lattice (a = 3.954 Å), and is 6.8 Å thick, with its lowest 50% of atoms held. In rev-vdW-DF2's tests of this slab with Cl, CO and an adatom, a finer k-mesh than the energies' moved an energy of adsorption by up to 0.02 eV (1.5%), a wider cell (where the site was the same) by 0.03 eV (1.7%), and more held layers by 0.04 eV (2.7%), where the percentages are of those energies' mean size.", "method": "Plane-wave PAW DFT in our DFT code. rev-vdW-DF2 made the structures and vibrations, from starts that learned potentials proposed, and r²SCAN+rVV10, optB88-vdW and RPBE are single points on those structures. optB88-vdW is close kin to rev-vdW-DF2, so their agreement shows little, and RPBE has no dispersion, so it binds large fragments too weakly. A star marks what is adsorbed. Each fragment is alone in its cell on a clean face, where a film that grows is crowded and rough. Energies are electronic, with no zero-point energy unless they say so. The slab is Pt76, with its lowest 38 atoms held, in a cell of 1.29 nm² by 25 Å, with a dipole correction. Its k-mesh is 2×2 shifted for structures and 3×3 shifted for energies, which are extrapolated from a Gaussian smearing of 0.2 eV. Each energy had a search for lower electronic states. rev-vdW-DF2's also tested for a magnet, and the other methods have spin only where it found one. Wavenumbers are with the slab held still, so by the reduced mass the stretch of a bond to one of its atoms is too low, by up to about half where that atom is much the lighter. Reactants and products are each at their lowest found, and apart, from runs that aren't among those timed here. Atoms count as bonded within 1.22 times the sum of their covalent radii plus 0.1 Å, and hollows of different stacking aren't told apart.", "search": "The learned potential PET-MAD began 32 scans, and refined the lowest, which it also tried at 24 other places. Another learned potential climbed from 32 copies of the lowest tops. DFT tried 4 of the lowest paths, and a lower one may exist. Moves between sites and conformers are taken to be faster than the step. One calculator jumped between all these structures, which is the likely cause of any warning on its trajectory's energy.", "known_errors": ["Against 15 barriers of small molecules on Ru, Rh, Ir and NiAl, derived from measurements (three are those of functionals that match molecular beams, one of them RPBE), the mean absolute error was 0.41 eV (46% of the mean size) in rev-vdW-DF2, 0.50 (55%) in r²SCAN+rVV10, 0.35 (39%) in optB88-vdW and 0.16 (18%) in RPBE. On average rev-vdW-DF2 put the 7 from the gas 0.56 eV (77%) too low, the 5 splittings on the surface 0.29 eV (31%) too low and the 3 recombinations 0.28 eV (22%) too high. In rev-vdW-DF2, 29 differences between them of over 0.2 eV (0.87 on average) were 58% off, and 86% had the right sign. So rev-vdW-DF2 missed our pass mark (0.2 eV and 25%, with differences under 50% off and 85% right in sign). RPBE met it. Trends between faces are barely tested. No measured case had a halogen, a precursor or a large ligand, or was on Mo or a silicide.", "In all 26 whole reactions that were checked against tabulated enthalpies (of metal halides, carbonyls and RuO₄), all four methods put the way from the gaseous precursor to the film too far uphill, by a mean 1.6 to 1.9 eV a molecule (47% to 57% of the mean size). Their spread doesn't show this error, and how it's shared among the steps is unknown.", "A random 162 steps were searched again on PET-MAD alone, about three times as hard and from another seed. In rev-vdW-DF2 its top was over 0.1 eV lower (about 14% of a typical barrier) in 24, and that much higher in 11. Only 10 of the lower ones were converged saddles that lead to the products, and those were at most 0.5 eV lower.", "As a test of the program alone, VASP made r²SCAN+rVV10 single points on the same structures for 1099 steps of smaller fragments without spin. Its barriers differed from our DFT code's by a mean 0.004 eV (0.6% of their mean size), and by at most 0.03."], "outcome": "The top is a saddle that was converged on DFT's forces, with a negative curvature along its mode. DFT relaxations from its two sides gave the structures before and after it. Those could stop at 0.05 eV/Å, so either may be a shelf and no true minimum. It's the highest point of a path of several stages, not all of which DFT followed. The reactants are still whole on both sides of this saddle, so it only changes how they're bound. A further search went on from there towards the products, and its top lies 0.08 eV lower in rev-vdW-DF2.", "top_above_the_reactants_eV": {"rev-vdW-DF2": 0.5, "r²SCAN+rVV10": 0.53, "optB88-vdW": 0.53, "RPBE": 0.65, "range": "0.15 eV, 27% of their mean size (0.03 eV without RPBE)"}, "reaction_energy_eV": {"rev-vdW-DF2": -0.22, "r²SCAN+rVV10": -0.07, "optB88-vdW": -0.2, "RPBE": -0.35, "range": "0.28 eV, 133% of their mean size (0.15 eV without RPBE)", "signs": "agree"}, "rates": {"about": "By transition-state theory, at kT/h over the highest in free energy of the top and the two sides, with no tunnelling, diffusion or count of equivalent paths. Where two fragments meet, a constant is per site, and is to be multiplied by both coverages. The adsorbate's atoms vibrate harmonically on a rigid slab, with imaginary modes and those under 50 cm⁻¹ raised to that, which understates the entropy of what is loosely bound.", "°C": [200, 300, 400], "forward": {"rev-vdW-DF2_zero_point_change_to_the_top_eV": -0.06, "rev-vdW-DF2_prefactor_over_the_top_at_300_°C_per_s": "5.1e+12", "log10_rate_constant_per_s": {"rev-vdW-DF2": [8.0, 8.9, 9.5], "r²SCAN+rVV10": [7.6, 8.6, 9.2], "optB88-vdW": [7.7, 8.6, 9.2], "RPBE": [6.4, 7.5, 8.3], "range": [1.6, 1.4, 1.2], "range_without_RPBE": [0.4, 0.3, 0.3]}}, "backward": {"rev-vdW-DF2_zero_point_change_to_the_top_eV": -0.06, "rev-vdW-DF2_prefactor_over_the_top_at_300_°C_per_s": "4.4e+12", "log10_rate_constant_per_s": {"rev-vdW-DF2": [5.5, 6.8, 7.7], "r²SCAN+rVV10": [6.8, 7.8, 8.6], "optB88-vdW": [5.4, 6.7, 7.6], "RPBE": [2.5, 4.3, 5.6], "range": [4.3, 3.5, 3.0], "range_without_RPBE": [1.4, 1.1, 1.0]}}}, "in_rev-vdW-DF2": {"apart": {"PtO(CH2CHCH2)*": "Pt to 3 Pt; C to 1 Pt; O to 2 Pt", "PtO*": "Pt to 3 Pt", "CH2CHCH2*": "C to 1 Pt (×3)"}, "along_the_path": {"before": {"eV_against_the_top_on_the_structures_mesh": -0.44, "parting_Pt1–C7_Å": 2.08, "bonded": "Pt to 4 Pt; C to 1 Pt (×2); O to 1 Pt"}, "top": {"eV_against_the_top_on_the_structures_mesh": 0.0, "parting_Pt1–C7_Å": 2.21, "bonded": "Pt to 4 Pt; C to 1 Pt (×3); O to 1 Pt"}, "after": {"eV_against_the_top_on_the_structures_mesh": -0.2, "parting_Pt1–C7_Å": 2.2, "bonded": "Pt to 2 Pt; C to 1 Pt (×3); O to 1 Pt"}}, "at_the_top": {"bonds_to_the_slab_Å": {"Pt1–Pt(s)": [2.59, 2.61, 3.04, 3.09], "C2–Pt(s)": [2.09], "C5–Pt(s)": [2.21], "C7–Pt(s)": [2.4], "O10–Pt(s)": [1.95]}, "own_bonds_Å": {"C2–C5": 1.48, "Pt1–C7": 2.21, "C5–C7": 1.44, "C7–H8": 1.14, "Pt1–O10": 1.92}, "bader_charge_e": -0.32, "bader_charges_e": {"Pt1": 0.35, "C2": -0.05, "C5": -0.04, "C7": -0.18, "O10": -0.69}, "work_function_eV": {"clean": 5.95, "with_it": 5.24}, "d_band_centre_of_the_bonded_atoms_when_clean_eV": -2.18, "largest_move_of_a_slab_atom_Å": 0.29, "wavenumbers_cm-1": "308i 50 80 105 141 148 182 281 360 413 472 516 547 605 753 850 909 943 987 1034 1131 1143 1318 1352 1407 2505 2960 2994 3038 3065", "structure_Å": "Pt1 0.00 0.00 2.01; C2 -0.29 -3.63 2.20; H3 -1.06 -2.98 2.62; H4 -0.33 -4.65 2.60; C5 1.07 -3.04 2.24; H6 1.90 -3.74 2.38; C7 1.30 -1.67 2.64; H8 0.53 -1.33 3.41; H9 2.32 -1.40 2.92; O10 -1.13 1.56 2.01; Pt(s) -1.17 -1.08 -0.05; Pt(s) 1.47 -2.10 0.29; Pt(s) -1.43 1.89 0.10; Pt(s) 1.35 0.77 -0.07; Pt(s) -0.75 -3.81 0.17"}}, "run_times": ["a search for a fragment's poses with the learned potential PET-MAD (86 atoms): 884 s on 16 vCPUs (Intel Xeon).", "a search for a step's saddles with the learned potential PET-MAD, 2 runs (86 atoms): 1,378 to 1,668 s each on 16 vCPUs (AMD EPYC, Intel Xeon).", "rev-vdW-DF2 search for a saddle and its ends in our DFT code, with the learned potential PET-MAD choosing the steps, 3 runs (86 atoms): 603 to 2,180 s each on 16 vCPUs (AMD EPYC, Intel Xeon).", "rev-vdW-DF2 relaxation of a slab in our DFT code (76 atoms): 85 s on 16 vCPUs (Intel Xeon).", "rev-vdW-DF2 single point on a slab in our DFT code, with a search for lower electronic states, 3 runs (76 to 86 atoms): 26 to 509 s each on 16 vCPUs (AMD EPYC).", "r²SCAN+rVV10 single point on a slab in our DFT code, with a search for lower electronic states, 2 runs (76 to 86 atoms): 201 to 369 s each on 16 vCPUs (AMD EPYC, Intel Xeon).", "optB88-vdW single point on a slab in our DFT code, with a search for lower electronic states, 2 runs (76 to 86 atoms): 106 to 208 s each on 16 vCPUs (AMD EPYC, Intel Xeon).", "RPBE single point on a slab in our DFT code, with a search for lower electronic states, 2 runs (76 to 86 atoms): 88 to 135 s each on 16 vCPUs (Intel Xeon).", "searches for saddles and their ends with a learned potential, and not DFT (86 atoms): 14 s on one shared H100.", "rev-vdW-DF2 force constants of an adsorbate by finite differences in our DFT code, 2 runs (86 atoms): 700 to 841 s each on 16 vCPUs (AMD EPYC, Intel Xeon)."]}